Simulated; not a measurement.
{"formula": "CsLiNpBr5", "space_group": "P-1", "property": "refractive index and optical absorption", "method": {"name": "r²SCAN+rVV10 by independent particles, moved to HSE06's gap, without excitons, local fields, phonons or spin–orbit coupling", "program": "dft", "known_error": "We have no test on magnets, and in our tests on 54 other crystals with direct gaps over 1.2 eV, it missed the refractive index measured below the gap by 3% on average."}, "notes": ["Spin–orbit coupling, which is left out, splits a partly filled f shell, and may change the gap and this spectrum markedly.", "The onsets share the error of HSE06's gap. We have no test on such magnets, and in our tests on four magnetic dioxides of actinides HSE06 missed the measured gap by 0.3 eV on average.", "The remaining notes are on the crystal's structure and ground state.", "A partly filled 5f shell has several states in r²SCAN, and a calculation can end in one that is up to 0.1 eV per atom above the lowest, with another gap and another ranking of the magnetic orders. An order of the 5f electrons can distort a crystal far more here than it really does: in our tests it strained a cubic one by 3.5%.", "The ground state's moments on neptunium are the spins alone, without the orbital moments that spin–orbit coupling brings. The real moments on neptunium, and their order, may be quite different, or they may vanish.", "r²SCAN puts the filled 5f levels of neptunium too high and the empty ones too low, so the real gap may be much wider than r²SCAN's, as it was by 1.5 to 2 eV in our tests of three dioxides.", "With spin–orbit coupling a gap in r²SCAN+rVV10 is usually too narrow, so it needn't be nearer the real one than the gap without.", "r²SCAN+rVV10 can choose the wrong magnetic order, or give one to a crystal that really has none."], "caution": "Some of these results are doubtful; see the notes after them.", "structure": {"cell": {"a": 7.732, "b": 8.097, "c": 10.234, "alpha": 111.22, "beta": 97.64, "gamma": 107.69}, "sites": [["Cs", "2i", 0.3774, 0.6962, 0.1732], ["Li", "2i", 0.2899, 0.6461, 0.6748], ["Np", "1a", 0, 0, 0], ["Np", "1b", 0, 0, 0.5], ["Br", "2i", 0.0485, 0.6599, 0.8208], ["Br", "2i", 0.0762, 0.2051, 0.8167], ["Br", "2i", 0.2834, 0.8469, 0.5397], ["Br", "2i", 0.299, 0.3289, 0.526], ["Br", "2i", 0.4027, 0.191, 0.1201]], "relaxed_in": "r²SCAN+rVV10", "starting_structure": "a calculated one from the Alexandria database"}, "values": {"refractive_index_at_long_wavelengths": 1.76, "electronic_permittivity": 3.08, "refractive_index_at_589_nm": 1.79, "refractive_index_at_589_nm_by_polarisation": {"at 17° from c": 1.77, "at 32° from b": 1.78, "at 55° from a": 1.81}, "birefringence_at_long_wavelengths": 0.039, "birefringence_at_589_nm": 0.043, "abbe_number": 34, "onset_of_direct_absorption_at_1_per_μm_eV": 3.8, "onset_above_band_gap_eV": 0.28, "onset_of_direct_absorption_at_10_per_μm_eV": 5.01, "direct_absorption_at_589_nm_per_μm": 0, "efficiency_of_an_ideal_solar_cell_0.5_μm_thick_by_direct_absorption_percent": 0.3}, "ground_state": {"method": "r²SCAN+rVV10", "program": "dft", "energy_above_hull_meV_per_atom": 43, "magnetic_order": "ferromagnetic", "kind_of_order_is_decided_in_this_method": false}, "notes_on_the_results": {"notes": ["Every transition is moved up by 1.85 eV, which makes the least direct gap 3.55 eV, as in HSE06. The band gap in HSE06 is 3.52 eV, and without phonons nothing is absorbed between the two.", "The transition across r²SCAN+rVV10's least direct gap, at Γ, is forbidden or nearly so: its Kane energy 2|p|²/m is under 0.01 eV. No transition at that point up to 3.0 eV higher has a mean Kane energy of 1 eV.", "Some polarisation reaches 1 per μm at 3.79 eV, but from 4.31 to 4.46 eV none does, and only at 4.60 eV do they all. The first polarisation lies nearly perpendicular to the ab plane and the last at 22° from a, 79° apart. In between, the strongest absorption falls back to 0.34 per μm, at 4.37 eV.", "Up to 11 eV, the mean ε₂, smoothed by 0.1 eV, has peaks of 1.2 at 5.2 eV, 3.4 at 8.1 eV and 4.3 at 9.7 eV.", "The shift exceeds the gap that it corrects, so the strength of the absorption near the edge is uncertain. Where that absorption is strong, the index is uncertain too, even at long wavelengths. In a magnet one shift for all transitions is crude, and those within an ion's own shell, which colour many such crystals, are missing. With Np, spin–orbit coupling could lower the edge by anything from almost nothing to about 1.2 eV, and no value from this spectrum is corrected for that. If p, d or f levels of Np form a band edge, spin–orbit coupling mixes them, which can brighten a weak or forbidden transition, though not one that parity forbids, and can shrink the spread between polarisations. r²SCAN+rVV10 misplaces the f levels of Np, so the transitions from or to them are unreliable.", "A weaker band lies below the main absorption, and the onset at 1 per μm may be either's.", "The remaining notes are on the crystal's structure and ground state.", "The crystal's relaxation moved far from the starting structure.", "The crystal's relaxation began in space group C2/c with 16 atoms in the primitive cell, and didn't keep that symmetry.", "The magnetic order is undecided, since an order that lay near or below parallel spins in rougher runs has no final run on this structure."]}, "run_times": {"this_property": ["HSE06 single point with band energies, 2 runs (16 atoms, 18 k-points, bands at 6 k-points, spin-polarised): 6.8 to 30 min each on 32 vCPUs (Intel Xeon).", "PBEsol+U single point, 2 runs (16 atoms, 8 k-points, spin-polarised): 12 s to 6.1 min each on 4 vCPUs.", "PBEsol+U search for the lowest filling of the orbitals (16 atoms, 8 k-points, spin-polarised, light settings): 5.2 min on 4 vCPUs (Intel Xeon).", "r²SCAN+rVV10 single point with independent-particle optics, with its SCF unconverged (16 atoms, 80 k-points, 118 empty bands, spin-polarised): 6.9 min on 16 vCPUs (Intel Xeon).", "r²SCAN+rVV10 single point with independent-particle optics (16 atoms, 80 k-points, 118 empty bands, k·p interpolation between the k-points, spin-polarised): 18 min on 32 vCPUs (Intel Xeon).", "r²SCAN+rVV10 single point with independent-particle optics (16 atoms, 80 k-points, 1 k-point for the optics, 57 empty bands, spin-polarised): 16 min on 16 vCPUs (Intel Xeon).", "Together these used 36 vCPU-hours."]}}